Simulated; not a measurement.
{"formula": "La2CoTi3O10", "space_group": "I-4m2", "property": "refractive index and optical absorption", "method": {"name": "r²SCAN+U by independent particles, moved to HSE06's gap, without excitons, local fields, phonons or spin–orbit coupling", "program": "dft", "known_error": "We have no test on magnets, and in our tests on 54 other crystals with direct gaps over 1.2 eV, it missed the refractive index measured below the gap by 3% on average."}, "notes": ["In a magnet one shift for all transitions is crude, and those within an ion's own shell, which colour many such crystals, are missing. r²SCAN+U misplaces the f levels of La, so the transitions from or to them are unreliable.", "The onsets share the error of HSE06's gap. In our tests on 44 magnetic insulators of 3d metals, HSE06 missed the measured gap, mostly an edge of absorption, by 0.7 eV on average, and was usually too wide.", "The remaining notes are on the crystal's structure and ground state.", "In our tests on oxides, the gap in r²SCAN with a U missed measured ones by 0.5 eV on average, and was about as often too wide as too narrow.", "r²SCAN+U can choose the wrong magnetic order, or give one to a crystal that really has none."], "values": {"refractive_index_at_long_wavelengths": 2.21, "electronic_permittivity": 4.87, "refractive_index_at_589_nm": 2.28, "refractive_index_at_589_nm_by_polarisation": {"across c": 2.27, "along c": 2.29}, "birefringence_at_long_wavelengths": 0.017, "birefringence_at_589_nm": 0.014, "abbe_number": 23, "onset_of_direct_absorption_at_1_per_μm_eV": 3.97, "onset_above_band_gap_eV": 0.75, "onset_of_direct_absorption_at_10_per_μm_eV": 4.56, "direct_absorption_at_589_nm_per_μm": 0, "efficiency_of_an_ideal_solar_cell_0.5_μm_thick_by_direct_absorption_percent": 0.2}, "structure": {"cell": {"a": 3.819, "c": 27.241}, "sites": [["La", "4e", 0, 0, 0.4204], ["Co", "2c", 0, 0.5, 0.25], ["Ti", "2a", 0, 0, 0], ["Ti", "4e", 0, 0, 0.1561], ["O", "4e", 0, 0, 0.0712], ["O", "4e", 0, 0, 0.2218], ["O", "4f", 0, 0.5, 0.0006], ["O", "4f", 0, 0.5, 0.1415], ["O", "4f", 0, 0.5, 0.6391]], "relaxed_in": "r²SCAN+U (U = 2.3 eV on Co and 1.4 eV on Ti)", "starting_structure": "a calculated one from the Materials Project"}, "ground_state": {"method": "r²SCAN+U", "program": "dft", "energy_above_hull_meV_per_atom": 49, "magnetic_order": "antiferromagnetic"}, "notes_on_the_results": {"notes": ["Every transition is moved up by 0.77 eV, which makes the least direct gap 3.22 eV, as in HSE06. That is also its band gap.", "The transition across r²SCAN+U's least direct gap is forbidden or nearly so: its Kane energy 2|p|²/m is under 0.01 eV. The first transition at that point whose mean Kane energy is 1 eV or more lies 1.06 eV higher.", "Direct absorption that is under 1 per μm, but can still matter in a thick piece, begins at the least direct gap of 3.22 eV.", "Some polarisation reaches 1 per μm at 3.94 eV, and at 4.52 eV all of them do, a spread of 0.58 eV. By axis, it is first reached at 3.94 eV across c and 4.52 eV along c.", "Up to 10 eV, the mean ε₂, smoothed by 0.1 eV, has peaks of 6.6 at 6.2 eV, 5.9 at 7.3 eV and 5.8 at 9.5 eV."]}, "run_times": {"this_property": ["HSE06 single point with band energies (32 atoms, 20 k-points, bands at 5 k-points, spin-polarised): 1.7 min on 16 vCPUs (AMD EPYC).", "r²SCAN+U single point with independent-particle optics (32 atoms, 100 k-points, 312 bands, k·p interpolation between the k-points, spin-polarised): 4.1 min on 16 vCPUs (AMD EPYC).", "r²SCAN+U single point with independent-particle optics (32 atoms, 100 k-points, 1 k-point for the optics, 132 empty bands, spin-polarised): 97 s on 16 vCPUs (AMD EPYC).", "Together these used 2.0 vCPU-hours."]}}